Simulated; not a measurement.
{"formula": "Y2ZnGa5", "space_group": "I4mm", "property": "relaxed structure and formation energy", "method": {"name": "r²SCAN", "program": "dft", "known_error": "On alloys and other crystals with few anions or none in our tests, it missed measured formation enthalpies by 0.05 eV per atom and volumes by 1.5% on average. Its competing phases and elements may have used any of our builds. Put on one zero, their energies agreed within 0.13 meV per atom in nine of ten, but about one magnetic run in fifty ended in another state."}, "notes": ["The hull is built from a list of measured and predicted phases of these elements, in the same method. Most of those were relaxed by a learned potential and then loosely by DFT, which in a few left the potential's cell as it was.", "In our tests the cohesive energies of 22 transition metals missed by 0.4 eV per atom on average, and a compound carries its elements' errors in proportion.", "The states at the Fermi level are averaged over about 0.1 eV.", "A label such as Ga1 counts that element's sites, in the structure's order.", "The formation energy is relative to hcp Y (ferromagnetic in r²SCAN, unlike the real metal; the moments lower that metal by about 40 meV per Y atom), hcp Zn and α-Ga.", "Our list of phases has no other structure of this formula, so none was compared."], "structure": {"cell": {"a": 5.96, "c": 8.538}, "sites": [["Y", "4b", 0, 0.5, 0], ["Zn", "2a", 0, 0, 0.0546], ["Ga", "2a", 0, 0, 0.4689], ["Ga", "8c", 0.2348, 0.2348, 0.7495]], "relaxed_in": "r²SCAN", "before_relaxation": {"source": "a calculated one from the Alexandria database", "space_group": "I4mm", "cell": {"a": 6.024, "c": 8.524}, "sites": [["Y", "4b", 0, 0.5, 0], ["Zn", "2a", 0, 0, 0.0195], ["Ga", "2a", 0, 0, 0.4882], ["Ga", "8c", 0.2433, 0.2433, 0.75]]}}, "values": {"formation_energy_eV_per_atom": -0.514, "energy_above_hull_meV_per_atom": 89, "cohesive_energy_eV_per_atom": 3.5, "band_gap_eV": 0.0, "states_at_fermi_level_per_eV_per_atom": 0.29, "unenhanced_sommerfeld_coefficient_mJ_per_K2_per_mol_of_atoms": 0.67, "density_g_per_cm3": 6.48, "volume_Å3_per_atom": 18.96, "magnetic_order": "none", "dimensions_of_bonding": 3, "is_polar": true, "nearest_neighbours_Å": {"Zn–Ga": 2.79, "Ga–Ga": 2.8, "Y–Ga": 2.99}, "neighbours": {"Y": "10 Ga (2 at 2.99, 4 at 3.00 and 4 at 3.01 Å) and 2 Zn at 3.02 Å [cuboctahedron]", "Zn": "8 Ga (4 at 2.79 and 4 at 3.27 Å) and 4 Y at 3.02 Å", "Ga1": "8 Ga (4 at 2.92 and 4 at 3.11 Å) and 4 Y at 2.99 Å", "Ga2": "2 Zn at 2.79 and 3.27 Å, 6 Ga at 2.80 to 3.16 Å and 4 Y (2 at 3.00 and 2 at 3.01 Å) [cuboctahedron]"}, "lowest_mixture_of_other_formulas": [{"formula": "Y3Ga8", "space_group": "C2/m", "share_of_atoms": 0.688, "formation_energy_eV_per_atom": -0.64, "structure_is_by_analogy": true}, {"formula": "YZn2Ga2", "space_group": "I4/mmm", "share_of_atoms": 0.312, "formation_energy_eV_per_atom": -0.524, "structure_is_by_analogy": true}], "energy_above_that_mixture_meV_per_atom": 89}, "notes_on_the_results": {"notes": ["DFT reaches this structure both by itself and after a learned potential has taken the relaxation's first steps. No distortion of lower symmetry was looked for, except any that an order of spins or orbitals brings, so the crystal may be unstable against one.", "No lower state came from starting with parallel spins."]}, "run_times": {"relaxation_and_ground_state": ["The learned potential PET-MAD, first guess at the structure, which DFT may not use (8 atoms): 11 s on 4 vCPUs (AMD EPYC).", "r²SCAN single point, 6 runs (8 atoms): from 8 s (6×6×6 k-mesh, light settings) to 18 s (6×6×6 k-mesh, spin-polarised, light settings) on 4 vCPUs (AMD EPYC), summing to 76 s.", "r²SCAN relaxation, 3 runs (8 atoms): from 16 s (5×5×5 k-mesh, 6 steps) to 29 s (245 k-points, 8 steps) on 4 vCPUs (AMD EPYC), summing to 71 s.", "r²SCAN relaxation (8 atoms, 600 k-points, 6 steps): 20 s on 16 vCPUs (AMD EPYC).", "r²SCAN single point with band energies (8 atoms, 7×7×7 k-mesh, bands at 145 k-points): 26 s on 4 vCPUs (AMD EPYC).", "Together these used 18 vCPU-minutes."]}}